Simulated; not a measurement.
{"formula": "TiNiIrZn", "space_group": "I-4m2", "property": "electron–phonon coupling and superconductivity", "method": {"name": "Harmonic phonons and their coupling to the electrons by linear response in PBEsol, with spin–orbit coupling, and then the isotropic Eliashberg equations, with an assumed μ* of 0.13, the conventional value (arXiv:cond-mat/9604124), which we take at the phonons' root mean square energy", "program": "dft", "known_error": "In our tests on 11 heavy superconductors it gave 0.4 to 3.4 times the measured transition temperatures, and typically 0.8 times."}, "notes": ["The mesh of phonons stands for a supercell 12 Å wide. The electrons' smearing of 0.4 eV, with which the phonons were calculated, can hide a weak charge-density wave. For the sums over the Fermi surface, the phonons and their coupling were interpolated onto a much denser mesh.", "A transition temperature of zero means that none was found down to 0.1 K.", "It's in PBEsol since we don't run r²SCAN's linear response with spin–orbit coupling."], "caution": "Some of these results are doubtful; see the notes after them.", "values": {"electron_phonon_coupling_lambda": 0.22, "lambda_by_the_element_that_moves": {"Ti": 0.05, "Ni": 0.05, "Ir": 0.08, "Zn": 0.04}, "three_lowest_branches_share_of_lambda_percent": 42, "most_strongly_coupled_share_of_the_zone_that_gives_half_of_lambda_percent": 35, "superconducting_temperature_K": 0.0, "superconducting_temperature_at_other_mu_star_K": {"0.10": 0, "0.16": 0}, "superconducting_temperature_anisotropic_K": 0.0, "sommerfeld_coefficient_with_phonon_enhancement_mJ_per_K2_per_mol_of_formula_units": 4.3, "states_of_both_spins_at_fermi_level_per_eV_per_atom": 0.38, "plasma_energy_eV": 4.5, "root_mean_square_fermi_speed_1e6_m_per_s": 0.52, "coupling_weighted_logarithmic_mean_phonon_energy_meV": 18, "coupling_weighted_root_mean_square_phonon_energy_meV": 22, "lambda_times_mean_square_phonon_energy_meV2": 110, "phonon_energy_below_which_half_of_lambda_lies_meV": 19, "highest_phonon_energy_meV": 39}, "structure": {"cell": {"a": 3.943, "c": 6.837}, "sites": [["Ti", "2a", 0, 0, 0], ["Ni", "2c", 0, 0.5, 0.25], ["Ir", "2d", 0, 0.5, 0.75], ["Zn", "2b", 0, 0, 0.5]], "relaxed_in": "r²SCAN", "starting_structure": "a calculated one from the Alexandria database"}, "ground_state": {"method": "r²SCAN", "program": "dft", "energy_above_hull_meV_per_atom": 0, "magnetic_order": "none"}, "notes_on_the_results": {"notes": ["The values aren't for the structure given, but for the one to which it relaxes again in PBEsol without spin–orbit coupling, where its volume is 1.4% smaller.", "With an eighth of the points on the mesh for the Fermi surface, λ comes out 2% lower. The full mesh's density of states is within 3% of the converged one. The phonons' own mesh wasn't refined. The phonons were calculated directly at none of the wavevectors that would double the primitive cell, so an instability there could be missed."]}, "run_times": {"this_property": ["PBEsol single point (4 atoms, 200 k-points): 4 s on 4 vCPUs (Intel Xeon).", "PBEsol relaxation, 2 runs (4 atoms): 8 s (800 k-points, 5 steps) and 27 s (4,000 k-points, 4 steps) on 4 vCPUs (Intel Xeon).", "PBEsol+SOC DFPT electron–phonon coupling with its ground state, Boltzmann resistivity and Eliashberg equations (4 atoms, 9×9×9 k-mesh, 3×3×3 q-mesh, 22×22×22 fine k- and q-mesh): 44 min on 60 vCPUs (Intel Xeon).", "Together these used 44 vCPU-hours."]}}